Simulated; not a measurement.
{"formula": "Sc2(SO4)3", "space_group": "R-3c", "property": "vacancy", "of": {"defect": "Sc vacancy", "charge": 0}, "method": {"name": "r²SCAN supercell, relaxed in a fixed cell", "program": "dft", "known_error": "In 25 pure metals the vacancy's energy was 0.3 eV from the measured one on average and up to 1.1 eV off, and five vacancies other than O's in compounds with a gap were 0.2 to 1.1 eV too low; no alloy or metallic compound was checked, and of magnetic compounds only two oxides, whose O vacancies were 0.3 and 0.9 eV too high."}, "notes": ["It is in a supercell of 136 atoms that repeats every 12.6 Å.", "In the compound the chemical potential of Sc is at most its element's, and wherever it is lower, the vacancy costs less by as much.", "Only the neutral defect was calculated, though in a crystal with a gap a charged one may cost less.", "The remaining notes are on the crystal's structure and ground state.", "The gap in r²SCAN is typically 20 to 30% too narrow, by our tests."], "caution": "Some of these results are doubtful; see the notes after them.", "structure": {"cell": {"a": 8.791, "c": 22.628}, "sites": [["Sc", "12c", 0, 0, 0.1438], ["S", "18e", 0.2865, 0, 0.25], ["O", "36f", 0.0284, 0.206, 0.9084], ["O", "36f", 0.0286, 0.2055, 0.1974]], "relaxed_in": "r²SCAN", "starting_structure": "a measured one from the Crystallography Open Database"}, "values": {"formation_energy_with_its_atom_put_in_its_element_eV": 16.13, "the_same_with_no_atom_moved_eV": 16.52, "element_as": "hcp Sc (space group P6_3/mmc, ferromagnetic in r²SCAN, unlike the real metal; the moments lower that metal by about 40 meV per Sc atom)", "change_of_net_moment_muB": 3.0}, "ground_state": {"method": "r²SCAN", "program": "dft", "energy_above_hull_meV_per_atom": 0, "magnetic_order": "none"}, "notes_on_the_results": {"notes": ["Relaxing moves the nearest atoms: 6 O by 0.05 Å outwards on average.", "The crystal's gap in r²SCAN is 5.06 eV, and the vacancy leaves 3.0 empty states in it, about 0.6 eV above the valence band. Its filled levels lie up to about 0.2 eV above the valence band.", "Many real oxides, nitrides and halides trap a hole on one or two anions beside a cation's vacancy, and a functional without exact exchange tends to spread it. So such a vacancy's empty levels may lie much deeper in the gap, and nothing here shows that it is a shallow acceptor.", "The vacancy is set against the supercell relaxed without it, which lies 0.02 eV under the undistorted crystal. A learned potential (PET-OMat) gave DFT its first guess, and found no other low minimum by pushing the atoms around this vacancy. From the undistorted crystal, DFT reached the same energy. Six further starting structures for DFT had a new bond between two of the vacancy's anions, or one anion moved into the empty site. Those gave no clearly lower form. Also relaxed: the same site from a starting structure with an anion in the empty site, 1.32 eV higher (its largest move is O's 2.04 Å, its shortest new contact is O–O at 1.41 Å and its highest filled level lies about 0.6 eV above the valence band); the same site from a starting structure with an anion in the empty site, 1.39 eV higher (its largest move is O's 2.85 Å, its shortest new contact is O–O at 1.38 Å and its highest filled level lies about 0.6 eV above the valence band)."]}, "run_times": {"this_property": ["The learned potential PET-OMat, relaxations of a supercell with a vacancy (135 atoms, 1 defect position): 12 min on 16 vCPUs (AMD EPYC).", "r²SCAN relaxation in a fixed cell, 17 runs (4 k-points): from 46 s (135 atoms, 9 steps) to 2.6 min (135 atoms, spin-polarised, 8 steps) on 16 vCPUs (AMD EPYC), summing to 28 min.", "r²SCAN single point, 31 runs: from 32 s (135 atoms, 4 k-points, spin-polarised) to 2.3 min (136 atoms, 3×3×3 k-mesh) on 16 vCPUs (AMD EPYC), summing to 34 min.", "r²SCAN single point (34 atoms, 16 k-points): 12 s on 4 vCPUs (AMD EPYC).", "Together these used 20 vCPU-hours.", "Its runs, timed or not, include those on the perfect crystal, but not any shared ones behind its element's energy."]}}